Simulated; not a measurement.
{"formula": "Bi3SbTe6", "space_group": "R-3m", "property": "a dopant's or impurity's charge states, levels and formation energy", "of": {"defect": "interstitial Ti"}, "series": ["Guests between the atoms in Bi3SbTe6 (R-3m)", "Ti between the atoms in different crystals"], "results": {"r²SCAN+rVV10": {"method": {"name": "r²SCAN+rVV10 supercell at one k-point, searched from several starting structures in PBEsol, corrected for its size, and set against HSE06's band edges, with the energies of the states that are stable or nearly so from a larger supercell of 120 atoms at four k-points", "program": "VASP 6.6.1 for the supercells and the alignment of the band edges, and our DFT code for the host's permittivities, gap in HSE06 and competing phases, with our own scripts for the search, the relaxations and the size correction", "known_error": "As it's run here, against 10 measured levels of interstitials (all in Si or Ge), this method was 0.08 eV off on average, or 7% of the gap (18% at worst), where guessing mid-gap is 27% off. Any that it didn't find in the gap (2) count as at its edge. That passed our mark. For impurities of all sorts it missed our pass mark in Ge, since it lacked over a fifth of the levels and it often mistook the change from one guest to another: 29 levels were 24% of the gap off on average, and mostly too high. The tests of the method as it's run here weren't blind: the calculation, and our rules for which values count, were refined after results on those cases had been seen, though nothing was fitted to them. Formation energies were checked only for 8 interstitial 3d metals in Si, and were 0.43 eV (16%) from measured ones on average, and mostly too low.", "formation_energies": "They are VASP's, all lowered by 0.07 eV, which is our DFT code's difference from it on single points at a charge of +2, each with its own elements. That is because VASP's PAW files here are lighter."}, "values": {"host_band_gap_in_HSE06_eV": 0.7, "stable_charges": [4, 3, 2, 1], "further_charges_may_be_stable": true, "transition_levels": [{"charges": "+4/+3", "above_valence_band_eV": 0.0, "below_conduction_band_eV": 0.7}, {"charges": "+3/+2", "above_valence_band_eV": 0.23, "below_conduction_band_eV": 0.47}, {"charges": "+2/+1", "above_valence_band_eV": null, "below_conduction_band_eV": null}], "formation_energy_with_fermi_level_at_valence_band_top_eV": {"+4": 0.63, "+3": 0.63, "+2": 0.86, "+1": null}, "formation_energy_with_fermi_level_in_mid_gap_eV": 1.56, "growth_for_these_energies": {"favours_the_defect": "most", "chemical_potentials_from_elements_at_0_K_eV": {"Ti": -2.07}, "in_equilibrium_with": ["elemental Sb", "solid Sb₂Te₃ from the Materials Project", "solid TiTe₂ from the Materials Project"]}, "unpaired_electrons": {"+4": 0, "+3": 1, "+2": 2}, "capture_of_a_carrier": {"check_of_the_relaxation_energy": {"method": "r²SCAN+rVV10 in VASP, on its own structures, corrected for each cell's size", "in_the_first_supercell_at_one_k_point_eV": 0.05, "in_120_atoms_with_four_k_points_eV": 0.09}, "charge_before": 3, "captures": "electron", "zero_phonon_line_eV": 0.47, "relaxation_energy_eV": 0.05, "mean_phonon_energy_meV": null, "huang_rhys_factor": null, "classical_barrier_to_nonradiative_capture_eV": null, "emission_peak_if_radiative_eV": 0.42, "emission_width_at_300_K_eV": 0.12}}, "bader_charges": {"method": "Bader's partition of r²SCAN+rVV10's density in our DFT code, on VASP's structures and spins, in units of e. They are usually much smaller than formal charges.", "by_the_cell's_charge": {"+4": {"guest": 1.54, "nearest_neighbours": [{"element": "Te", "count": 6, "mean_charge": -0.51, "in_the_perfect_crystal": -0.39}]}, "+3": {"guest": 1.45, "nearest_neighbours": [{"element": "Sb", "count": 1, "mean_charge": 0.6, "in_the_perfect_crystal": 0.58}, {"element": "Te", "count": 6, "mean_charge": -0.53, "in_the_perfect_crystal": -0.39}]}, "+2": {"guest": 1.3, "nearest_neighbours": [{"element": "Sb", "count": 2, "mean_charge": 0.58, "in_the_perfect_crystal": 0.58}, {"element": "Te", "count": 6, "mean_charge": -0.54, "in_the_perfect_crystal": -0.39}]}}}, "second_code": {"method": "Our DFT code repeated the stable states in r²SCAN+rVV10 as single points on VASP's structures and spins, with its own PAW files and its own energies of the elements. It then searched each for a lower electronic state, with the spin free and the atoms held. The structures, the band edges, any change in a larger supercell and any hydrogen-like estimate are taken from the first calculation, so those aren't checked.", "levels_above_valence_band": {"(+4/+3)": {"VASP_eV": 0.0, "dft_eV": -0.02, "difference_as_percent_of_the_gap": -3.3}, "(+3/+2)": {"VASP_eV": 0.23, "dft_eV": 0.23, "difference_as_percent_of_the_gap": 0.0}}, "formation_energy_from_the_elements_in_mid_gap": {"VASP_eV": -0.44, "dft_eV": -0.51, "difference_as_percent": -15.9}, "search_by_charge": {"+4": "It found no state more than 0.05 eV lower.", "+3": "It found no state more than 0.05 eV lower.", "+2": "It found no state more than 0.05 eV lower."}}, "g0w0": {"method": "Our DFT code ran G₀W₀ from r²SCAN, without spin–orbit coupling, on the host's own cell, with a k-mesh of 2×2×2, and on the defect's closed shells, with the supercell's 60 sites and one k-point. A closed shell's quasiparticle gives the level with the atoms held, and our own code corrects that for the cell's size, taking its charge as a point. VASP's energy of the relaxation that follows is added where an electron leaves, and subtracted where one arrives. A level that takes several electrons at once is the mean of its steps. These levels weren't converged in the cell's size or checked against measurements, and a d or f level can depend strongly on the functional from which G₀W₀ starts.", "host's_gap_eV": 0.68, "levels": {"(+4/+3)": {"r²SCAN+rVV10's_level_as_percent_of_HSE06's_gap": 0, "G₀W₀'s_level_above_its_valence_band_eV": 0.16, "as_percent_of_its_gap": 24, "steps": [{"from_charge": 4, "to_charge": 3, "G₀W₀'s_level_with_the_atoms_held_eV": 0.25, "r²SCAN+rVV10's_relaxation_energy_eV": 0.08, "change_in_a_larger_supercell_eV": -0.01}]}}}}, "HSE06": {"method": {"name": "HSE06 supercell at one k-point, with the atoms relaxed from where r²SCAN+rVV10 left them after a search in PBEsol, and also from where the other hybrid did, and corrected for its size, with r²SCAN+rVV10's changes of energy in a larger supercell of 120 atoms at four k-points", "program": "Our DFT code, after the semilocal runs in VASP 6.6.1, with our own scripts for the search, the relaxations and the size correction", "known_error": "As it's run here, against 9 measured levels of interstitials (all in Si or Ge), this method was 0.13 eV off on average, or 12% of the gap (28% at worst), where guessing mid-gap is 26% off. Any that it didn't find in the gap (2) count as at its edge. That missed our pass mark, since it lacked over a fifth of the levels. It gave no value for 1 more. For impurities of all sorts it missed our pass mark in Ge, since it lacked over a fifth of the levels and it often mistook the change from one guest to another: 30 levels were 24% of the gap off on average, and mostly too high. The tests of the method as it's run here weren't blind: the calculation, and our rules for which values count, were refined after results on those cases had been seen, though nothing was fitted to them."}, "values": {"host_band_gap_eV": 0.72, "stable_charges": null, "transition_levels": [{"charges": "+3/+2", "above_valence_band_eV": 0.19, "below_conduction_band_eV": 0.52}, {"charges": "+2/+1", "above_valence_band_eV": null, "below_conduction_band_eV": null}, {"charges": "+1/0", "above_valence_band_eV": null, "below_conduction_band_eV": null}], "capture_of_a_carrier": {"check_of_the_relaxation_energy": {"method": "r²SCAN+rVV10 in VASP, on its own structures, corrected for each cell's size", "in_the_first_supercell_at_one_k_point_eV": 0.05, "in_120_atoms_with_four_k_points_eV": 0.09}, "charge_before": 3, "captures": "electron", "zero_phonon_line_eV": 0.52, "relaxation_energy_eV": 0.09, "mean_phonon_energy_meV": null, "huang_rhys_factor": null, "classical_barrier_to_nonradiative_capture_eV": null, "emission_peak_if_radiative_eV": 0.43, "emission_width_at_300_K_eV": 0.16}}, "second_code": {"method": "For a random sample, VASP repeated this study in HSE06 with its own PAW files, from the same structures of r²SCAN's, which it relaxed. It shares the host's gap, the step from the supercell's k-point to the valence-band top, the permittivity and r²SCAN's changes in a larger supercell. It tried only the spins that r²SCAN had, and made no search for a lower state.", "levels_above_valence_band": {"(+3/+2)": {"dft_eV": 0.2, "VASP_eV": 0.19, "difference_as_percent_of_the_gap": -0.8}}}}, "DD-RSH-CAM": {"method": {"name": "DD-RSH-CAM supercell at one k-point, with the atoms relaxed from where r²SCAN+rVV10 left them after a search in PBEsol, and also from where the other hybrid did, and corrected for its size, with r²SCAN+rVV10's changes of energy in a larger supercell of 120 atoms at four k-points", "program": "Our DFT code, after the semilocal runs in VASP 6.6.1, with our own scripts for the search, the relaxations and the size correction", "known_error": "As it's run here, against 9 measured levels of interstitials (all in Si or Ge), this method was 0.23 eV off on average, or 20% of the gap (54% at worst), and mostly too high, where guessing mid-gap is 26% off. Any that it didn't find in the gap (2) count as at its edge. That missed our pass mark, since it lacked over a fifth of the levels. It gave no value for 1 more. For impurities of all sorts it missed our pass mark in Ge, since it lacked over a fifth of the levels and it often mistook the change from one guest to another: 30 levels were 23% of the gap off on average, and mostly too high. The tests of the method as it's run here weren't blind: the calculation, and our rules for which values count, were refined after results on those cases had been seen, though nothing was fitted to them."}, "values": {"host_band_gap_eV": 0.56, "stable_charges": null, "transition_levels": [{"charges": "+3/+2", "above_valence_band_eV": 0.01, "below_conduction_band_eV": 0.55}, {"charges": "+2/+1", "above_valence_band_eV": null, "below_conduction_band_eV": null}, {"charges": "+1/0", "above_valence_band_eV": null, "below_conduction_band_eV": null}]}, "second_code": {"method": "For a random sample, VASP repeated this study in DD-RSH-CAM with its own PAW files, from the same structures of r²SCAN's, which it relaxed. It shares the host's gap, the step from the supercell's k-point to the valence-band top, the permittivity and r²SCAN's changes in a larger supercell. It tried only the spins that r²SCAN had, and made no search for a lower state.", "differences": "The charges that come out stable in the supercell, before any doubt of them, are +3, +2 in our DFT code, but +2 in VASP."}}}, "agreement": "This defect has no settled list of stable charges in HSE06 or DD-RSH-CAM, so the functionals aren't compared on those, or on whether it has donor or acceptor levels. The one level that can be compared is (+3/+2): r²SCAN+rVV10, HSE06 and DD-RSH-CAM put it 33%, 26% and 2% of the way up their gaps, and differ by 31% of the gap. Levels that aren't settled in r²SCAN+rVV10, HSE06 and DD-RSH-CAM are left out of this comparison, and may differ more. These results aren't independent: the hybrids start from r²SCAN+rVV10's structures and spins, or from each other's, and try no other charge, and r²SCAN+rVV10 takes HSE06's band edges.", "formation_energy_from_the_elements_in_mid_gap": {"about": "The guest comes from its element at 0 K, and any atom that it replaces returns to its own, so no compound limits their chemical potentials. The Fermi level is in the middle of HSE06's gap, and each method has its own lowest charge there. The elements have r²SCAN's structures and magnetic orders in each method, but for weak moments and moves worth under 0.05 eV, and any change that r²SCAN found in a larger supercell is added in each. Unless it's noted otherwise, the r²SCAN and rev-vdW-DF2 values are VASP's, shifted by our DFT code's difference from it on single points in r²SCAN. The HSE06 value comes from the same code and supercells as its levels, with no dispersion forces. The rev-vdW-DF2 value comes from single points in VASP on r²SCAN's structures and spins, at each charge within 0.5 eV of the lowest in r²SCAN. HSE06's and rev-vdW-DF2's formation energies haven't been checked against measurements.", "r²SCAN+rVV10": {"program": "VASP, shifted towards our DFT code", "charge": 2, "energy_eV": -0.51}, "HSE06": {"no_value": "It isn't settled in this method."}, "rev-vdW-DF2": {"program": "VASP, shifted towards our DFT code", "charge": 2, "energy_eV": -0.01}, "agreement": {"on_the_sign": "too near zero to tell", "spread_eV": 0.5, "spread_as_percent_of_the_mean_size": 192}}, "explaining_quantities": {"about": "These are for the first supercell, and the charges that came out stable, except those whose energy is only an estimate. Each functional relaxes from the last one's structure, and stops once it's predicted to gain under 8 meV more (16 in r²SCAN, after its first step), so distances may be a few hundredths of an Å off its own minimum, or still the last one's. One k-point can split bonds that should be equal, by as much as 6% for a soft centre in a narrow gap, and so a splitting of that size doesn't show a real distortion. A guest's move off its site may be false too. Orbitals are Kohn–Sham ones at the supercell's one k-point, which misses the band edges, and count from that functional's own valence-band top with no correction for the cell's charge, so they aren't transition levels. The nearest atoms needn't all be bonded.", "host_band_edges_on_r²SCAN+rVV10's_structure_with_the_mean_potentials_aligned": {"r²SCAN+rVV10": {"valence_band_top_eV": 0.0, "conduction_band_bottom_eV": 0.53}, "HSE06": {"valence_band_top_eV": -0.16, "conduction_band_bottom_eV": 0.54}}, "host_static_permittivity_in_r²SCAN_principal_values": [25.4, 127.7, 127.7], "r²SCAN+rVV10": {"moments_and_shares": "within VASP's atomic spheres", "by_charge": {"+4": {"nearest_atoms_Å": {"Te": [2.79, 2.79, 2.8, 2.81, 2.82, 2.83], "Sb": [3.44]}, "largest_move_of_a_host_atom_Å": 0.28, "the_cell's_moment_μB": 0, "highest_filled_orbital": {"eV": -0.4, "percent_on_the_guest": 2}, "lowest_empty_orbital": {"eV": 0.21, "percent_on_the_guest": 65}}, "+3": {"nearest_atoms_Å": {"Te": [2.83, 2.84, 2.84, 2.85, 2.85, 2.87], "Sb": [3.44, 3.46]}, "largest_move_of_a_host_atom_Å": 0.27, "the_cell's_moment_μB": 1, "moment_on_the_guest_μB": 0.9, "highest_filled_orbital": {"eV": -0.19, "percent_on_the_guest": 64}, "lowest_empty_orbital": {"eV": 0.28, "percent_on_the_guest": 72}}, "+2": {"nearest_atoms_Å": {"Te": [2.86, 2.86, 2.87, 2.87, 2.88, 2.89], "Sb": [3.43, 3.44]}, "largest_move_of_a_host_atom_Å": 0.25, "the_cell's_moment_μB": 2, "moment_on_the_guest_μB": 1.41, "highest_filled_orbital": {"eV": 0.07, "percent_on_the_guest": 74}, "lowest_empty_orbital": {"eV": 0.8, "percent_on_the_guest": 44}}}}, "HSE06": {"moments_and_shares": "Hirshfeld's and Voronoi's, in our DFT code", "by_charge": {"+3": {"is_settled": false, "nearest_atoms_Å": {"Te": [2.84, 2.84, 2.85, 2.86, 2.86, 2.87], "Sb": [3.45, 3.45]}, "largest_move_of_a_host_atom_Å": 0.26, "the_cell's_moment_μB": 1, "moment_on_the_guest_μB": 0.95, "highest_filled_orbital": {"eV": -0.34, "percent_on_the_guest": 1}, "lowest_empty_orbital": {"eV": 0.85, "percent_on_the_guest": 47}}, "+2": {"is_settled": false, "nearest_atoms_Å": {"Te": [2.89, 2.89, 2.89, 2.89, 2.9, 2.9], "Sb": [3.42, 3.43]}, "largest_move_of_a_host_atom_Å": 0.23, "the_cell's_moment_μB": 2, "moment_on_the_guest_μB": 1.61, "highest_filled_orbital": {"eV": -0.21, "percent_on_the_guest": 45}, "lowest_empty_orbital": {"eV": 1.21, "percent_on_the_guest": 5}}}}, "DD-RSH-CAM": {"moments_and_shares": "Hirshfeld's and Voronoi's, in our DFT code", "by_charge": {"+3": {"is_settled": false, "nearest_atoms_Å": {"Te": [2.84, 2.85, 2.85, 2.86, 2.87, 2.88], "Sb": [3.43, 3.45]}, "largest_move_of_a_host_atom_Å": 0.26, "the_cell's_moment_μB": 1, "moment_on_the_guest_μB": 0.99, "highest_filled_orbital": {"eV": -0.41, "percent_on_the_guest": 1}, "lowest_empty_orbital": {"eV": 0.78, "percent_on_the_guest": 39}}, "+2": {"is_settled": false, "nearest_atoms_Å": {"Te": [2.9, 2.9, 2.9, 2.9, 2.91, 2.92], "Sb": [3.41, 3.42]}, "largest_move_of_a_host_atom_Å": 0.23, "the_cell's_moment_μB": 2, "moment_on_the_guest_μB": 1.67, "highest_filled_orbital": {"eV": -0.44, "percent_on_the_guest": 0}, "lowest_empty_orbital": {"eV": 1.02, "percent_on_the_guest": 6}}}}}, "structure": {"host": {"relaxed_in": "r²SCAN+rVV10", "relaxed_by": "our DFT code", "cell": {"a": 8.738, "c": 31.27}, "sites": [["Bi", "18h", 0.1658, 0.8342, 0.7317], ["Sb", "6c", 0, 0, 0.3973], ["Te", "3a", 0, 0, 0], ["Te", "6c", 0, 0, 0.2124], ["Te", "9e", 0.5, 0, 0], ["Te", "18h", 0.162, 0.838, 0.5479]], "starting_structure": "an ordered model of a disordered alloy, made by putting other elements into a structure from the Materials Project or the Crystallography Open Database and relaxing it with the learned potential PET-OMat"}, "defect_in_r²SCAN+rVV10": {"supercell_vectors_Å": [[-4.369, -2.523, -10.423], [8.738, 5.045, -10.423], [0.0, -15.135, 0.0]], "the_16_nearest_atoms_from_the_guest_by_charge_Å": {"+4": [["Te", -2.06, 1.15, -1.48], ["Te", 2.06, 1.17, -1.47], ["Te", 0.02, 2.34, 1.54], ["Te", -0.02, -2.39, -1.48], ["Te", 2.05, -1.19, 1.54], ["Te", -2.05, -1.2, 1.54], ["Sb", -0.01, -0.04, -3.44], ["Sb", 0.01, -0.02, 3.48], ["Te", 0.0, 5.05, -1.39], ["Te", -4.39, 2.51, 1.44], ["Te", 4.39, -2.55, -1.39], ["Te", 4.42, 2.53, 1.38], ["Te", -4.42, -2.57, -1.32], ["Te", 0.0, -5.09, 1.44], ["Bi", -2.14, 3.82, -3.18], ["Bi", 2.25, -3.79, -3.18]], "+3": [["Te", -2.08, 1.17, -1.52], ["Te", 0.01, 2.38, 1.55], ["Te", -0.02, -2.4, -1.52], ["Te", 2.07, -1.2, 1.55], ["Te", 2.09, 1.19, -1.54], ["Te", -2.08, -1.21, 1.56], ["Sb", 0.01, -0.01, -3.44], ["Sb", -0.02, -0.03, 3.46], ["Te", 0.0, 5.05, -1.4], ["Te", -4.39, 2.52, 1.42], ["Te", 4.39, -2.54, -1.4], ["Te", 4.41, 2.53, 1.38], ["Te", -4.41, -2.56, -1.35], ["Te", -0.01, -5.08, 1.43], ["Bi", -2.14, 3.82, -3.18], ["Bi", 2.25, -3.78, -3.18]], "+2": [["Te", -2.09, 1.19, -1.56], ["Te", 0.0, 2.39, 1.57], ["Te", -0.01, -2.41, -1.56], ["Te", 2.08, -1.2, 1.57], ["Te", 2.11, 1.21, -1.54], ["Te", -2.11, -1.22, 1.55], ["Sb", 0.01, 0.0, -3.43], ["Sb", -0.01, -0.01, 3.44], ["Te", 0.0, 5.06, -1.4], ["Te", 4.38, -2.53, -1.4], ["Te", -4.38, 2.52, 1.42], ["Te", 0.0, -5.07, 1.42], ["Te", 4.4, 2.54, 1.37], ["Te", -4.41, -2.55, -1.35], ["Bi", -2.16, 3.82, -3.18], ["Bi", 2.24, -3.78, -3.19]]}}}, "notes": {"on all the methods": ["Charges from +4 to −4 were calculated, in a supercell of 60 atoms whose images lie 11.6 Å apart. There, at one mean-value k-point, away from Γ, VASP relaxed 228 defect structures with PBEsol, and then, with r²SCAN+rVV10, the best at each charge that the defect held. A relaxation stops, often at its first step in the second functional, once it is predicted to gain under 4 meV more in the first or 8 meV in the second (16 after its first step), and that gain is counted. One that runs out of steps may have up to 50 meV left. The size correction (after Kumagai and Oba) uses a static permittivity of 25 to 128 by axis. Of the structures in PBEsol, 144 began from random places, at charges of +4, +3, +2, +1, 0 and −1. An earlier best structure at each such charge was also relaxed further in PBEsol, towards a tolerance of 0.2 meV. Where PBEsol left other forms near the best there, the lowest few were relaxed in r²SCAN+rVV10 too. Last, nine in PBEsol began from the best structure of a nearby charge, which led to a lower state at a charge of +2. That stage, with its finds carried to nearby charges, lowered the first supercell's own state by 0.09 eV at +2, 0.05 eV at +1 and 0.07 eV at 0.", "Only its likeliest places and some random ones were calculated, so a lower one may have been missed.", "A guest that takes a host atom's site, and leaves that atom between the others, can count as this defect too, but the search often misses such forms. The values aren't compared with those of the two as separate defects, which may cost less.", "Only the nearest neighbours are listed, so longer bonds may be left out.", "Every value leaves out spin–orbit coupling, which in r²SCAN+rVV10 narrows the host's gap by 0.46 eV (84%).", "The host was relaxed with its symmetry kept. On a coarser k-mesh that both codes took, VASP's gap with the supercell's PAW files differs from our DFT code's in HSE06 by −0.063 eV (−9.0%), and in DD-RSH-CAM by −0.051 eV (−9.0%). The conduction-band bottom is set by our DFT code's gap, so depths below it from VASP's cells would change by as much against VASP's own.", "DD-RSH-CAM's share of exact exchange comes from the electronic permittivity in r²SCAN, and wasn't made self-consistent. Fitted to the screening in the random-phase approximation on r²SCAN's bands, its inverse range is 1.16 Å⁻¹.", "Spin–orbit coupling closes the host's gap in r²SCAN, or nearly does, and may invert its bands, so that gap's change may understate how far the edges move.", "The search can still miss a lower structure. In 91 settled defects of a random sample, twelve further random starting structures at each charge that they held lowered the least energy at some Fermi level by over 0.1 eV in 11, in r²SCAN's first supercell. The median of those falls was 0.4 eV (17% of the gap), and the largest 1.9 eV. Counting unstable charges too, 27 of 424 states fell by over 0.1 eV. This record's search had one more round than was tested there, and how often that still misses a structure wasn't measured.", "At a charge of +2, +1 and 0, the search's last stage replaced its earlier state, for a gain of under 0.5 eV. That earlier state could still be the lower in a larger supercell or a hybrid.", "To scale any error here, 0.1 eV is 14% of this crystal's gap in HSE06. The tests and other runs of ours that the methods' notes cite mostly used earlier builds of the programs."], "on r²SCAN+rVV10": ["At a charge of −4, HSE06's search found another spin lower, by up to 0.29 eV. That may not have been run or counted in r²SCAN, so its energy there may be too high, and a level wrong or missing.", "Aligned by the mean electrostatic potential, HSE06's valence-band top lies 0.16 eV below r²SCAN+rVV10's, and its conduction-band bottom level with r²SCAN+rVV10's, whose gap is 0.53 eV with the supercell's settings. Unless it is said below, a deep level stays put while those edges move, so its depth changes by that edge's shift.", "With r²SCAN+rVV10, VASP also relaxed the states that are stable or nearly so in a larger supercell, of 120 atoms whose images lie 16.9 Å apart, and corrected them likewise. That changed their energies by −0.02 eV at +4, −0.04 eV at +3, −0.02 eV at +3 with the electron trapped, −0.05 eV at +2, +0.01 eV at +1 and −0.05 eV at 0. In that cell they and the perfect crystal were last relaxed with four k-points in place of one, which by itself changed their energies by up to 0.07 eV, except that a state with a trapped or a widely spread carrier kept one, and takes that change from a state without it. The results include those changes, while the structures and the relaxation that follows a capture are the first cell's. Any other charge takes the change of the nearest one that was repeated without a trapped carrier. Counting from the valence-band top, the first cell alone gave (+4/+3) at 0.02 eV; (+3/+2) at 0.24 eV; (+2/+1) not settled; (+1/0) not settled.", "The level (+2/+1) isn't given: a further electron may well be held like the one before it, but this method can't show how deeply. It isn't known whether the defect can turn negative.", "At a charge of +4, it has 6 Te at 2.79 to 2.83 Å. At a charge of +3, with one unpaired electron and 77% of the atoms' spin on one Ti, it has 6 Te at 2.83 to 2.87 Å and 1 Sb at 3.44 Å. At a charge of +2, with two unpaired electrons and 77% of the atoms' spin on one Ti, it has 6 Te at 2.86 to 2.89 Å and 2 Sb at 3.44 Å.", "These energies put the crystal 1 meV per atom above its competing phases of other formulas, which is within the functional's error, so it is taken as level with them, which narrows the chemical potentials' range or fixes them. From its element at 0 K, whatever else that would form, it costs 2.07 eV less.", "At a charge of +3 the defect can capture an electron from the conduction-band bottom, which frees 0.47 eV. The atoms then move, by 1.5 amu^½ Å in mass-weighted distance, and give 0.05 eV to phonons, so the emission peaks at 0.42 eV. They relax too little within the cell for the phonons' energy to be told from noise, but by a classical estimate the band is 0.12 eV wide at half its height at 300 K. As it came, that energy is 15 meV, for a Huang–Rhys factor of 3.6, which is only for information. The two states' parabolas cross 0.83 eV up, which is the classical barrier to capture without light. Any error in HSE06's gap passes into these energies. This isn't the light of a transition within Ti's own d or f shells, which wasn't calculated. With so little relaxation the barrier can't be told from noise either. In our tests of an earlier version of this method in GaN, emission peaks were 0.15 to 0.9 eV too low, or 4 to 26% of its gap.", "Where Ti has a partly filled d or f shell, its levels are less sure, since r²SCAN misplaces such a shell. That near the valence-band top, and at so high a charge, (+4/+3) and (+3/+2) may not lie in the gap at all, given the error of the correction for the cell's size.", "These further numbers aren't settled. By r²SCAN+rVV10's own states, at +4, +3, +2, +1, 0, −1, −2, −3 and −4, (+1/0) lies 0.03 eV inside the conduction band, and (+2/+1) lies 0.06 eV inside the conduction band.", "Whether a charge more negative than +1 is stable isn't known, since that turns on an energy that this method can't give.", "These numbers aren't settled, and are only for information. With the Fermi level at the valence-band top, the formation energy came out at 1.55 eV or less at a charge of +1, 2.25 eV or less at 0, 3.26 eV at −1, 4.29 eV at −2, 5.35 eV at −3 and 6.44 eV at −4. A bound isn't a run's energy, but that of the next charge with a weakly bound carrier added.", "The level (+4/+3) lies inside r²SCAN's own valence band, and would leave the gap if it moved with that edge to HSE06's. The charge +3 is stable by only 0.11 eV, which is within this method's error, so it may not be stable at all.", "The chemical potentials rest on energies at 0 K in r²SCAN+rVV10, by our DFT code, of the elements, the host and any competing phases, each relaxed within its symmetry and searched for lower magnetic states in small cells. Those phases were picked from lists of known and predicted crystals by earlier calculations and learned potentials' estimates, so one may have been missed. Unmeasured cells that seem to be only the host with a little of the guest weren't counted."], "on HSE06": ["Our DFT code then relaxed the perfect cell and 15 of the defect's structures in HSE06, on the same lattice but without dispersion forces. The perfect cell's atoms moved by up to 0.04 Å, which gained 0.05 eV, and the defect's structures were given the same moves beforehand. The valence-band top and the gap of 0.72 eV are HSE06's by our DFT code for the crystal's own cell, whose atoms were relaxed likewise, but on a k-mesh and with its symmetry kept. That widened the gap by 0.02 eV.", "At each structure's end our DFT code searched for a lower electronic state, with the net spin free. The atoms were held in that search, so it can miss a state that is lower only once they have moved. At a charge of −4 the state that counts is that search's, with two unpaired electrons, and lies 0.29 eV below the state with no net spin from which the search began, which is part of its gain on relaxing.", "At a charge of +1 the defect was also relaxed from the structure and spin that it has in DD-RSH-CAM, which gave the state that counts, whose gain on relaxing is from there.", "With r²SCAN+rVV10, VASP also relaxed the states that are stable or nearly so in a larger supercell, of 120 atoms whose images lie 16.9 Å apart, and corrected them likewise. That changed their energies by −0.02 eV at +4, −0.04 eV at +3, −0.05 eV at +2, +0.01 eV at +1 and −0.05 eV at 0. In that cell they and the perfect crystal were last relaxed with four k-points in place of one, which by itself changed their energies by up to 0.07 eV, except that a state with a trapped or a widely spread carrier kept one, and takes that change from a state without it. HSE06 wasn't run in that cell, and its energies at those charges are given the same changes. Any other charge takes the change of the nearest one that was repeated without a trapped carrier. Where its own electron is spread and not trapped, that state takes the change of the one without it.", "As the Fermi level rises through the gap, the defect's charge seems to go from +3 to +2, then +1, then 0. (+3/+2) lies 0.19 eV above the valence-band top and 0.52 eV below the conduction-band bottom. (+2/+1) isn't settled: at a charge of +1, a further electron may well be held like the one before it, but this method can't show by how much. (+1/0) isn't settled: at a charge of +1, a further electron may well be held like the one before it, but this method can't show by how much. It isn't known whether the defect can turn negative.", "Counting from the valence-band top, the study from r²SCAN+rVV10's energies, in HSE06's gap of 0.70 eV on r²SCAN's structure, has (+4/+3) at 0.00 eV; (+3/+2) at 0.23 eV; (+2/+1) not settled; (+1/0) not settled. Not all of that study's levels are settled.", "At a charge of +3, with one unpaired electron and 88% of the atoms' spin on one Ti, it has 6 Te at 2.84 to 2.87 Å and 2 Sb at 3.45 Å. At a charge of +2, with two unpaired electrons and 80% of the atoms' spin on one Ti, it has 6 Te at 2.89 Å and 2 Sb at 3.42 Å.", "The defect's own relaxation in HSE06 gained 0.02 eV at +4, 0.01 eV at +3, 0.01 eV at +2, 0.02 eV at +1, 0.12 eV at 0, 0.06 eV at −1, 0.32 eV at −2, 0.80 eV at −3 and 1.06 eV at −4.", "At a charge of +3 the defect can capture an electron from the conduction-band bottom, which frees 0.52 eV. The atoms then move, by 2.0 amu^½ Å in mass-weighted distance, and give 0.09 eV to phonons, so the emission peaks at 0.43 eV. They relax too little within the cell for the phonons' energy to be told from noise, but by a classical estimate the band is 0.16 eV wide at half its height at 300 K. As it came, that energy is 15 meV, for a Huang–Rhys factor of 5.9, which is only for information. The two states' parabolas cross 0.53 eV up, which is the classical barrier to capture without light. Any error in HSE06's gap passes into these energies. This isn't the light of a transition within Ti's own d or f shells, which wasn't calculated. With so little relaxation the barrier can't be told from noise either. This hybrid's light, as it's calculated here, wasn't checked against measurement.", "Where Ti has a partly filled d or f shell, its levels are less sure, since its starting structures and spins come from semilocal functionals, and a hybrid too can misplace such a shell. That near the valence-band top, and at so high a charge, (+3/+2) may not lie in the gap at all, given the error of the correction for the cell's size.", "These further numbers aren't settled. By HSE06's own states, at +4, +3, +2, +1, 0, −1, −2, −3 and −4, (+1/0) lies 0.06 eV inside the conduction band, and (+2/+1) lies 0.21 eV inside the conduction band."], "on DD-RSH-CAM": ["Our DFT code then relaxed the perfect cell and 16 of the defect's structures in DD-RSH-CAM, on the same lattice but without dispersion forces. The perfect cell's atoms moved by up to 0.02 Å, which gained 0.01 eV, and the defect's structures were given the same moves beforehand. The valence-band top and the gap of 0.56 eV are DD-RSH-CAM's by our DFT code for the crystal's own cell, whose atoms were relaxed likewise, but on a k-mesh and with its symmetry kept. That hardly changed the gap. DD-RSH-CAM's share of exact exchange falls from 100% at short range to 4% at long range, which is the inverse of the crystal's electronic permittivity, and is half way between at 0.4 Å.", "At each structure's end our DFT code searched for a lower electronic state, with the net spin free. The atoms were held in that search, so it can miss a state that is lower only once they have moved. At a charge of +4 it found a state 0.04 eV lower, with a net moment of 0.0 μB, which isn't counted, since a carrier is in a band or a wide orbital there, which gains too much by exchange with itself in so small a cell. At a charge of −4 the state that counts is that search's, with opposed moments and no net spin, and lies 0.27 eV below the state with no net spin from which the search began, which is part of its gain on relaxing.", "At a charge of +1 the defect was also relaxed from the structure and spin that it has in HSE06, which gave no clearly lower state that it holds tightly. At a charge of 0 the defect was also relaxed from the structure and spin that it has in HSE06, which gave the state that counts, whose gain on relaxing is from there.", "With r²SCAN+rVV10, VASP also relaxed the states that are stable or nearly so in a larger supercell, of 120 atoms whose images lie 16.9 Å apart, and corrected them likewise. That changed their energies by −0.02 eV at +4, −0.04 eV at +3, −0.05 eV at +2, +0.01 eV at +1 and −0.05 eV at 0. In that cell they and the perfect crystal were last relaxed with four k-points in place of one, which by itself changed their energies by up to 0.07 eV, except that a state with a trapped or a widely spread carrier kept one, and takes that change from a state without it. DD-RSH-CAM wasn't run in that cell, and its energies at those charges are given the same changes. Any other charge takes the change of the nearest one that was repeated without a trapped carrier. Where its own electron is spread and not trapped, that state takes the change of the one without it.", "As the Fermi level rises through the gap, the defect's charge seems to go from +3 to +2, then +1, then 0. (+3/+2) lies 0.01 eV above the valence-band top and 0.55 eV below the conduction-band bottom. (+2/+1) isn't settled: at a charge of +1, a further electron may well be held like the one before it, but this method can't show by how much. (+1/0) isn't settled: at a charge of +1, a further electron may well be held like the one before it, but this method can't show by how much. It isn't known whether the defect can turn negative.", "Counting from the valence-band top, the study from r²SCAN+rVV10's energies, in HSE06's gap of 0.7 eV, has (+4/+3) at 0.00 eV; (+3/+2) at 0.23 eV; (+2/+1) not settled; (+1/0) not settled. That puts (+4/+3) 0.70 eV and (+3/+2) 0.47 eV below HSE06's conduction-band bottom. Not all of that study's levels are settled.", "At a charge of +3, with one unpaired electron and 89% of the atoms' spin on one Ti, it has 6 Te at 2.84 to 2.88 Å and 2 Sb at 3.44 Å. At a charge of +2, with two unpaired electrons and 83% of the atoms' spin on one Ti, it has 6 Te at 2.91 Å and 2 Sb at 3.42 Å.", "The defect's own relaxation in DD-RSH-CAM gained 0.01 eV at +4, 0.02 eV at +3, 0.04 eV at +2, 0.16 eV at +1, 0.05 eV at 0, 0.04 eV at −1, 0.08 eV at −2, 0.10 eV at −3 and 0.30 eV at −4.", "Where Ti has a partly filled d or f shell, its levels are less sure, since its starting structures and spins come from semilocal functionals, and a hybrid too can misplace such a shell. That near the valence-band top, and at so high a charge, (+3/+2) may not lie in the gap at all, given the error of the correction for the cell's size.", "These further numbers aren't settled. By DD-RSH-CAM's own states, at +4, +3, +2, +1, 0, −1, −2, −3 and −4, (+1/0) lies 0.10 eV inside the conduction band, and (+2/+1) lies 0.33 eV inside the conduction band."]}, "run_times": ["HSE06 single point, with a search for lower states, in our DFT code, 2 runs (60 to 61 atoms): 706 to 739 s each on 8 vCPUs (AMD EPYC, Intel Xeon).", "HSE06 relaxation, with a search for lower states, in our DFT code, 17 runs (60 to 61 atoms): 371 to 16,751 s each on 8 vCPUs (AMD EPYC, Intel Xeon).", "HSE06 band edges of the host in our DFT code, 2 runs (20 atoms): 40 to 47 s each on 16 vCPUs (AMD EPYC).", "HSE06 relaxation of the host's own cell in our DFT code (20 atoms): 63 s on 8 vCPUs (AMD EPYC).", "DD-RSH-CAM single point, with a search for lower states, in our DFT code (60 atoms): 834 s on 8 vCPUs (Intel Xeon).", "DD-RSH-CAM relaxation, with a search for lower states, in our DFT code, 17 runs (60 to 61 atoms): 1,115 to 4,388 s each on 8 vCPUs (AMD EPYC, Intel Xeon).", "DD-RSH-CAM band edges of the host in our DFT code, 2 runs (20 atoms): 50 to 56 s each on 16 vCPUs (AMD EPYC).", "DD-RSH-CAM relaxation of the host's own cell in our DFT code (20 atoms): 223 s on 8 vCPUs (Intel Xeon).", "HSE06 single point of a reference in our DFT code (2 atoms): 21 s on 8 vCPUs (AMD EPYC).", "r²SCAN+rVV10 single point, with a search for lower states, in our DFT code, 4 runs (60 to 61 atoms): 64 to 356 s each on 8 vCPUs (AMD EPYC).", "r²SCAN+rVV10 single point of a reference in our DFT code (2 atoms): 5 s on 8 vCPUs (AMD EPYC).", "G₀W₀ of the host in our DFT code (20 atoms): 96 s on 16 vCPUs (Intel Xeon).", "G₀W₀ of a doped supercell in our DFT code (61 atoms): 161 s on 16 vCPUs (AMD EPYC)."]}